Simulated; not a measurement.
{"material": "amorphous Al₂Zn₂O₅ on 4H-SiC", "family": "amorphous insulators on GaN and silicon carbide", "design": {"channel": "4H-SiC", "host": "Al", "guest": "Zn", "share": 0.5, "nitrogen": 0}, "what": "one periodic stack of amorphous Al₂Zn₂O₅ and 4H-SiC(0001), with two interfaces", "formula": "Al28Zn28C120H24O82Si120", "method": "Quenched from the melt with the learned potential PET-MAD, and partly relaxed in r²SCAN with the channel's inner planes held. The barriers use this stack's line-up, HSE06 edges for the channel, and dielectric-dependent PBE0 edges for the vibrating glass. The channel is two mirrored halves, whose backs are capped with hydrogen and face each other across a gap.", "check_against_measurements": {"summary": "Barriers for holes were compared with 18 photoemission values from three groups, mostly of simple oxides on GaN. A change of insulator within one group's values was 0.63 eV off, against 1.03 eV for predicting no change, but among the metal oxides alone it was hardly better than predicting no change. Barriers for electrons failed the same check (1.6 eV off, no better than no change), and oxynitrides, the interface's own dipole and the other properties are unchecked.", "properties": {"barrier for holes": {"bar": "missed, with an error in a change of 0.63 eV, where 0.5 was allowed and predicting no change gives 1.03", "least_change_taken_as_resolved": "0.65 eV"}}, "failed": {"barrier for electrons": "an error in a change of 1.63 eV, against a bar of 0.50 and 1.60 for predicting no change"}}, "known_limit": "Against 12 measured cases on GaN and SiC, ten of this method's conduction edges were within about 0.8 eV, as often high as low. MgO's was about 3 eV too low, and that of an oxide of Al and Ti 1.5 eV too high. So a change in the barrier for electrons between insulators was no better than predicting none.", "caveats": ["By our own rule, a cell is partly crystallised if its cations' strongest Bragg peak is over half a perfect crystal's. Glassy ones have 0.15 to 0.4 of it, and some lie between.", "The hybrid's gaps of these glasses can miss those of real films by about 2 eV either way. Silica's is 9.9 eV against a measured 8.9 (Afanas'ev and Stesmans, 2000), and MgO's barriers on GaN are 2.3 eV for holes and 0.1 for electrons, against a measured 1.2 and 2.8 (Supardan and colleagues, 2019)."], "against_photoemission": "This very pair wasn't compared. In the check's Al₂O₃ on 4H-SiC, the insulator's conduction edge over the channel's valence edge is 0.82 eV below one group's measured value, and the barrier for holes is 0.71 eV above one group's measured value. In the check's Al₂Hf₂O₇ on 4H-SiC, the insulator's conduction edge over the channel's valence edge is 0.24 eV below one group's measured value, and the barrier for holes is 1.01 eV above one group's measured value. This design may miss by another amount.", "quench_ps": 13.8, "partly_crystallised": false, "strongest_bragg_peak_of_the_cations": 0.291, "barriers_ev": {"electrons": -0.61, "holes": 2.772}, "r2scan_gap_at_one_k_point_ev": 1.869, "largest_force_left_ev_angstrom": 0.054, "structure_from_learned_potential": {"lattice_angstrom": [[9.228, 5.328, 0.0], [-9.228, 5.328, 0.0], [0.0, 0.0, 47.047]], "sites_fractional": [["Si", 0.0016, 0.5054, 0.5828], ["Si", 0.1701, 0.84, 0.5827], ["Si", 0.0057, 0.0037, 0.5831], ["Si", 0.1699, 0.3363, 0.5816], ["Si", 0.338, 0.6681, 0.5824], ["Si", 0.3346, 0.169, 0.5827], ["Si", 0.5027, 0.5048, 0.5835], ["Si", 0.6704, 0.8342, 0.5838], ["Si", 0.5011, 0.0029, 0.5831], ["Si", 0.6667, 0.3356, 0.5828], ["Si", 0.8387, 0.6734, 0.5828], ["Si", 0.8352, 0.1705, 0.5814], ["C", 0.1711, 0.6719, 0.57], ["C", 0.3356, 0.0037, 0.5691], ["C", 0.1688, 0.1694, 0.5689], ["C", 0.3366, 0.5026, 0.5688], ["C", 0.5041, 0.8363, 0.57], ["C", 0.5, 0.3364, 0.5698], ["C", 0.6696, 0.6686, 0.5696], ["C", 0.8366, 0.0013, 0.5699], ["C", 0.6667, 0.1687, 0.569], ["C", 0.8347, 0.5036, 0.5695], ["C", 0.004, 0.8374, 0.569], ["C", 0.0038, 0.3389, 0.5691], ["Si", 0.1674, 0.6677, 0.5293], ["Si", 0.3336, 0.0006, 0.529], ["Si", 0.1669, 0.1669, 0.5289], ["Si", 0.3341, 0.5004, 0.5289], ["Si", 0.5009, 0.8339, 0.5295], ["Si", 0.4998, 0.334, 0.5294], ["Si", 0.667, 0.6667, 0.5293], ["Si", 0.8337, 0.9996, 0.5294], ["Si", 0.6661, 0.1668, 0.5291], ["Si", 0.8334, 0.5006, 0.5293], ["Si", 0.0006, 0.834, 0.529], ["Si", 0.0007, 0.3346, 0.529], ["C", 0.1667, 0.5, 0.5157], ["C", 0.3333, 0.8333, 0.5157], ["C", 0.1667, 1.0, 0.5157], ["C", 0.3333, 0.3333, 0.5157], ["C", 0.5, 0.6667, 0.5157], ["C", 0.5, 0.1667, 0.5157], ["C", 0.6667, 0.5, 0.5157], ["C", 0.8333, 0.8333, 0.5157], ["C", 0.6667, 1.0, 0.5157], ["C", 0.8333, 0.3333, 0.5157], ["C", 0.0, 0.6667, 0.5157], ["C", 0.0, 0.1667, 0.5157], ["Si", 0.1667, 0.5, 0.4755], ["Si", 0.3333, 0.8333, 0.4755], ["Si", 0.1667, 1.0, 0.4755], ["Si", 0.3333, 0.3333, 0.4755], ["Si", 0.5, 0.6667, 0.4755], ["Si", 0.5, 0.1667, 0.4755], ["Si", 0.6667, 0.5, 0.4755], ["Si", 0.8333, 0.8333, 0.4755], ["Si", 0.6667, 1.0, 0.4755], ["Si", 0.8333, 0.3333, 0.4755], ["Si", 0.0, 0.6667, 0.4755], ["Si", 0.0, 0.1667, 0.4755], ["C", 0.1667, 0.6667, 0.462], ["C", 0.3333, 0.0, 0.462], ["C", 0.1667, 0.1667, 0.462], ["C", 0.3333, 0.5, 0.462], ["C", 0.5, 0.8333, 0.462], ["C", 0.5, 0.3333, 0.462], ["C", 0.6667, 0.6667, 0.462], ["C", 0.8333, 0.0, 0.462], ["C", 0.6667, 0.1667, 0.462], ["C", 0.8333, 0.5, 0.462], ["C", 0.0, 0.8333, 0.462], ["C", 0.0, 0.3333, 0.462], ["Si", 0.1667, 0.6667, 0.4219], ["Si", 0.3333, 0.0, 0.4219], ["Si", 0.1667, 0.1667, 0.4219], ["Si", 0.3333, 0.5, 0.4219], ["Si", 0.5, 0.8333, 0.4219], ["Si", 0.5, 0.3333, 0.4219], ["Si", 0.6667, 0.6667, 0.4219], ["Si", 0.8333, 0.0, 0.4219], ["Si", 0.6667, 0.1667, 0.4219], ["Si", 0.8333, 0.5, 0.4219], ["Si", 0.0, 0.8333, 0.4219], ["Si", 0.0, 0.3333, 0.4219], ["C", 1.0, 0.5, 0.4087], ["C", 0.1667, 0.8333, 0.4087], ["C", 0.0, 0.0, 0.4087], ["C", 0.1667, 0.3333, 0.4087], ["C", 0.3333, 0.6667, 0.4087], ["C", 0.3333, 0.1667, 0.4087], ["C", 0.5, 0.5, 0.4087], ["C", 0.6667, 0.8333, 0.4087], ["C", 0.5, 1.0, 0.4087], ["C", 0.6667, 0.3333, 0.4087], ["C", 0.8333, 0.6667, 0.4087], ["C", 0.8333, 0.1667, 0.4087], ["Si", 1.0, 0.5, 0.3684], ["Si", 0.1667, 0.8333, 0.3684], ["Si", 0.0, 0.0, 0.3684], ["Si", 0.1667, 0.3333, 0.3684], ["Si", 0.3333, 0.6667, 0.3684], ["Si", 0.3333, 0.1667, 0.3684], ["Si", 0.5, 0.5, 0.3684], ["Si", 0.6667, 0.8333, 0.3684], ["Si", 0.5, 1.0, 0.3684], ["Si", 0.6667, 0.3333, 0.3684], ["Si", 0.8333, 0.6667, 0.3684], ["Si", 0.8333, 0.1667, 0.3684], ["C", 0.1667, 0.6667, 0.355], ["C", 0.3333, 0.0, 0.355], ["C", 0.1667, 0.1667, 0.355], ["C", 0.3333, 0.5, 0.355], ["C", 0.5, 0.8333, 0.355], ["C", 0.5, 0.3333, 0.355], ["C", 0.6667, 0.6667, 0.355], ["C", 0.8333, 0.0, 0.355], ["C", 0.6667, 0.1667, 0.355], ["C", 0.8333, 0.5, 0.355], ["C", 0.0, 0.8333, 0.355], ["C", 0.0, 0.3333, 0.355], ["H", 0.1667, 0.6667, 0.3323], ["H", 0.3333, 0.0, 0.3323], ["H", 0.1667, 0.1667, 0.3323], ["H", 0.3333, 0.5, 0.3323], ["H", 0.5, 0.8333, 0.3323], ["H", 0.5, 0.3333, 0.3323], ["H", 0.6667, 0.6667, 0.3323], ["H", 0.8333, 0.0, 0.3323], ["H", 0.6667, 0.1667, 0.3323], ["H", 0.8333, 0.5, 0.3323], ["H", 0.0, 0.8333, 0.3323], ["H", 0.0, 0.3333, 0.3323], ["Si", 0.0005, 0.5033, 0.9987], ["Si", 0.1617, 0.8343, 0.9979], ["Si", 0.0005, 0.0029, 0.9996], ["Si", 0.1626, 0.3328, 0.9995], ["Si", 0.3282, 0.6712, 0.001], ["Si", 0.3332, 0.1687, 0.9998], ["Si", 0.5005, 0.5052, 0.0012], ["Si", 0.6689, 0.8363, 0.0019], ["Si", 0.4997, 0.0025, 0.9996], ["Si", 0.6646, 0.3366, 0.9998], ["Si", 0.8252, 0.6613, 0.9985], ["Si", 0.8292, 0.1712, 0.9999], ["C", 0.1633, 0.6706, 0.0133], ["C", 0.3308, 0.9993, 0.012], ["C", 0.1662, 0.1686, 0.0134], ["C", 0.3295, 0.5022, 0.0124], ["C", 0.4992, 0.8356, 0.0137], ["C", 0.4988, 0.336, 0.0138], ["C", 0.6664, 0.6692, 0.0144], ["C", 0.8351, 0.0054, 0.0131], ["C", 0.6629, 0.1687, 0.0131], ["C", 0.833, 0.5001, 0.013], ["C", 0.9956, 0.8325, 0.0117], ["C", 0.9985, 0.3354, 0.0128], ["Si", 0.1657, 0.6676, 0.0534], ["Si", 0.3327, 0.9995, 0.053], ["Si", 0.1666, 0.167, 0.0534], ["Si", 0.3324, 0.5001, 0.0533], ["Si", 0.4996, 0.8337, 0.0538], ["Si", 0.4999, 0.3336, 0.0536], ["Si", 0.667, 0.6669, 0.0539], ["Si", 0.8342, 0.0013, 0.0535], ["Si", 0.6659, 0.1671, 0.0534], ["Si", 0.8335, 0.5001, 0.0531], ["Si", 0.9992, 0.8328, 0.0528], ["Si", 0.9998, 0.3338, 0.0532], ["C", 0.1667, 0.5, 0.0668], ["C", 0.3333, 0.8333, 0.0668], ["C", 0.1667, 1.0, 0.0668], ["C", 0.3333, 0.3333, 0.0668], ["C", 0.5, 0.6667, 0.0668], ["C", 0.5, 0.1667, 0.0668], ["C", 0.6667, 0.5, 0.0668], ["C", 0.8333, 0.8333, 0.0668], ["C", 0.6667, 1.0, 0.0668], ["C", 0.8333, 0.3333, 0.0668], ["C", 0.0, 0.6667, 0.0668], ["C", 0.0, 0.1667, 0.0668], ["Si", 0.1667, 0.5, 0.107], ["Si", 0.3333, 0.8333, 0.107], ["Si", 0.1667, 1.0, 0.107], ["Si", 0.3333, 0.3333, 0.107], ["Si", 0.5, 0.6667, 0.107], ["Si", 0.5, 0.1667, 0.107], ["Si", 0.6667, 0.5, 0.107], ["Si", 0.8333, 0.8333, 0.107], ["Si", 0.6667, 1.0, 0.107], ["Si", 0.8333, 0.3333, 0.107], ["Si", 0.0, 0.6667, 0.107], ["Si", 0.0, 0.1667, 0.107], ["C", 0.1667, 0.6667, 0.1204], ["C", 0.3333, 0.0, 0.1204], ["C", 0.1667, 0.1667, 0.1204], ["C", 0.3333, 0.5, 0.1204], ["C", 0.5, 0.8333, 0.1204], ["C", 0.5, 0.3333, 0.1204], ["C", 0.6667, 0.6667, 0.1204], ["C", 0.8333, 0.0, 0.1204], ["C", 0.6667, 0.1667, 0.1204], ["C", 0.8333, 0.5, 0.1204], ["C", 0.0, 0.8333, 0.1204], ["C", 0.0, 0.3333, 0.1204], ["Si", 0.1667, 0.6667, 0.1606], ["Si", 0.3333, 0.0, 0.1606], ["Si", 0.1667, 0.1667, 0.1606], ["Si", 0.3333, 0.5, 0.1606], ["Si", 0.5, 0.8333, 0.1606], ["Si", 0.5, 0.3333, 0.1606], ["Si", 0.6667, 0.6667, 0.1606], ["Si", 0.8333, 0.0, 0.1606], ["Si", 0.6667, 0.1667, 0.1606], ["Si", 0.8333, 0.5, 0.1606], ["Si", 0.0, 0.8333, 0.1606], ["Si", 0.0, 0.3333, 0.1606], ["C", 1.0, 0.5, 0.1738], ["C", 0.1667, 0.8333, 0.1738], ["C", 0.0, 0.0, 0.1738], ["C", 0.1667, 0.3333, 0.1738], ["C", 0.3333, 0.6667, 0.1738], ["C", 0.3333, 0.1667, 0.1738], ["C", 0.5, 0.5, 0.1738], ["C", 0.6667, 0.8333, 0.1738], ["C", 0.5, 1.0, 0.1738], ["C", 0.6667, 0.3333, 0.1738], ["C", 0.8333, 0.6667, 0.1738], ["C", 0.8333, 0.1667, 0.1738], ["Si", 1.0, 0.5, 0.2141], ["Si", 0.1667, 0.8333, 0.2141], ["Si", 0.0, 0.0, 0.2141], ["Si", 0.1667, 0.3333, 0.2141], ["Si", 0.3333, 0.6667, 0.2141], ["Si", 0.3333, 0.1667, 0.2141], ["Si", 0.5, 0.5, 0.2141], ["Si", 0.6667, 0.8333, 0.2141], ["Si", 0.5, 1.0, 0.2141], ["Si", 0.6667, 0.3333, 0.2141], ["Si", 0.8333, 0.6667, 0.2141], ["Si", 0.8333, 0.1667, 0.2141], ["C", 0.1667, 0.6667, 0.2275], ["C", 0.3333, 0.0, 0.2275], ["C", 0.1667, 0.1667, 0.2275], ["C", 0.3333, 0.5, 0.2275], ["C", 0.5, 0.8333, 0.2275], ["C", 0.5, 0.3333, 0.2275], ["C", 0.6667, 0.6667, 0.2275], ["C", 0.8333, 0.0, 0.2275], ["C", 0.6667, 0.1667, 0.2275], ["C", 0.8333, 0.5, 0.2275], ["C", 0.0, 0.8333, 0.2275], ["C", 0.0, 0.3333, 0.2275], ["H", 0.1667, 0.6667, 0.2502], ["H", 0.3333, 0.0, 0.2502], ["H", 0.1667, 0.1667, 0.2502], ["H", 0.3333, 0.5, 0.2502], ["H", 0.5, 0.8333, 0.2502], ["H", 0.5, 0.3333, 0.2502], ["H", 0.6667, 0.6667, 0.2502], ["H", 0.8333, 0.0, 0.2502], ["H", 0.6667, 0.1667, 0.2502], ["H", 0.8333, 0.5, 0.2502], ["H", 0.0, 0.8333, 0.2502], ["H", 0.0, 0.3333, 0.2502], ["O", 0.4554, 0.9637, 0.7611], ["O", 0.7482, 0.6713, 0.7165], ["O", 0.5289, 0.0732, 0.8396], ["O", 0.139, 0.3802, 0.7129], ["Zn", 0.8675, 0.9865, 0.6826], ["O", 0.3267, 0.3493, 0.6591], ["Al", 0.3591, 0.0231, 0.6415], ["Al", 0.0203, 0.8549, 0.6423], ["O", 0.0517, 0.689, 0.9131], ["Al", 0.869, 0.2264, 0.7903], ["Al", 0.0116, 0.79, 0.7914], ["Zn", 0.277, 0.5579, 0.7352], ["Al", 0.5753, 0.3551, 0.8904], ["O", 0.6606, 0.3395, 0.617], ["O", 0.8473, 0.2162, 0.8595], ["O", 0.1861, 0.3353, 0.6167], ["O", 0.238, 0.6006, 0.9148], ["O", 0.1672, 0.3381, 0.8668], ["O", 0.328, 0.6976, 0.9658], ["O", 0.3368, 0.6525, 0.6176], ["O", 0.7949, 0.6347, 0.9648], ["O", 0.6586, 0.3392, 0.9648], ["O", 0.1494, 0.8291, 0.9618], ["O", 0.6039, 0.7136, 0.776], ["Al", 0.5014, 0.8305, 0.9529], ["O", 0.037, 0.5201, 0.8523], ["O", 0.1958, 0.0519, 0.9145], ["Al", 0.9451, 0.8747, 0.8454], ["Zn", 0.864, 0.6232, 0.6898], ["Zn", 0.3357, 0.3938, 0.6984], ["Al", 0.609, 0.7102, 0.703], ["Zn", 0.0632, 0.5633, 0.7782], ["O", 0.0187, 0.1676, 0.6615], ["Al", 0.2824, 0.8548, 0.7454], ["O", 0.5616, 0.6954, 0.6668], ["O", 0.0282, 0.3098, 0.8124], ["O", 0.4999, 0.517, 0.619], ["O", 0.6602, 0.9273, 0.8683], ["O", 0.3459, 0.4582, 0.8188], ["O", 0.7844, 0.8309, 0.825], ["O", 0.0317, 0.0097, 0.6179], ["Zn", 0.6192, 0.7453, 0.8486], ["Al", 0.403, 0.6891, 0.8963], ["Zn", 0.3303, 0.3477, 0.9472], ["Zn", 0.6369, 0.0005, 0.7408], ["O", 0.2342, 0.9283, 0.7153], ["Zn", 0.6262, 0.1421, 0.6809], ["O", 0.4614, 0.602, 0.8709], ["O", 0.06, 0.7353, 0.6688], ["O", 0.1707, 0.8517, 0.6185], ["O", 0.1743, 0.2433, 0.7715], ["Al", 0.8869, 0.6781, 0.9029], ["Zn", 0.8257, 0.3646, 0.7283], ["Al", 0.3519, 0.4249, 0.8558], ["O", 0.1815, 0.0276, 0.662], ["O", 0.6287, 0.4039, 0.755], ["O", 0.8231, 0.1794, 0.9652], ["O", 0.1395, 0.7737, 0.7696], ["Al", 0.1985, 0.0568, 0.6999], ["Zn", 0.7578, 0.8759, 0.9285], ["O", 0.5431, 0.7947, 0.9196], ["O", 0.4812, 0.168, 0.6649], ["O", 0.9139, 0.3653, 0.7644], ["O", 0.0215, 0.5174, 0.9645], ["Zn", 0.6094, 0.5717, 0.7514], ["Al", 0.1452, 0.6486, 0.9411], ["Al", 0.764, 0.8662, 0.7891], ["Al", 0.8379, 0.0617, 0.8772], ["Al", 0.8722, 0.1835, 0.6496], ["O", 0.7257, 0.5182, 0.9104], ["O", 0.4908, 0.8231, 0.8205], ["O", 0.0742, 0.8866, 0.8222], ["Al", 0.4985, 0.9099, 0.8536], ["O", 0.6602, 0.8403, 0.9673], ["O", 0.4836, 0.9946, 0.6178], ["O", 0.8889, 0.7147, 0.8661], ["O", 0.9087, 0.5955, 0.8008], ["O", 0.8364, 0.1783, 0.6149], ["Al", 0.6999, 0.6902, 0.6428], ["O", 0.5073, 0.5085, 0.9666], ["O", 0.351, 0.868, 0.6628], ["O", 0.8514, 0.6998, 0.6177], ["O", 0.0024, 0.5219, 0.6174], ["O", 0.5755, 0.1948, 0.9075], ["O", 0.6937, 0.3824, 0.8589], ["Al", 0.6435, 0.4842, 0.9457], ["Al", 0.1998, 0.3749, 0.7944], ["Al", 0.0517, 0.4383, 0.6869], ["O", 0.2799, 0.7272, 0.7204], ["O", 0.9685, 0.5231, 0.7078], ["O", 0.4588, 0.5654, 0.7218], ["Al", 0.32, 0.4953, 0.6389], ["O", 0.4776, 0.3652, 0.9229], ["O", 0.5103, 0.9955, 0.9639], ["Zn", 0.5432, 0.8677, 0.6456], ["O", 0.6677, 0.8199, 0.6186], ["Zn", 0.3953, 0.1408, 0.9273], ["O", 0.3293, 0.1681, 0.9655], ["O", 0.9044, 0.829, 0.9209], ["Zn", 0.184, 0.1558, 0.8809], ["O", 0.9792, 0.0292, 0.8653], ["O", 0.7743, 0.0389, 0.7799], ["O", 0.8852, 0.3359, 0.667], ["O", 0.3296, 0.2216, 0.7155], ["O", 0.905, 0.8486, 0.7724], ["O", 0.2023, 0.5325, 0.6638], ["O", 0.3271, 0.1595, 0.6182], ["Zn", 0.7516, 0.4179, 0.7849], ["Zn", 0.8755, 0.5538, 0.8435], ["Zn", 0.6813, 0.1919, 0.9404], ["O", 0.8628, 0.8252, 0.6631], ["Zn", 0.1482, 0.6578, 0.8806], ["O", 0.0292, 0.0321, 0.7134], ["Al", 0.696, 0.2325, 0.845], ["O", 0.3561, 0.7989, 0.8752], ["O", 0.7153, 0.0369, 0.6663], ["O", 0.4025, 0.3036, 0.8697], ["Al", 0.2224, 0.7916, 0.6904], ["Zn", 0.503, 0.2412, 0.7311], ["O", 0.7062, 0.5287, 0.6605], ["O", 0.6498, 0.1815, 0.7222], ["Zn", 0.8783, 0.8622, 0.7327], ["O", 0.8547, 0.0797, 0.9142], ["Al", 0.0729, 0.9234, 0.9391], ["Al", 0.1683, 0.1774, 0.6405], ["Zn", 0.9829, 0.1766, 0.9448], ["Zn", 0.5154, 0.9998, 0.7999], ["Zn", 0.5206, 0.3514, 0.6463], ["Al", 0.0285, 0.3526, 0.8496], ["O", 0.1579, 0.3248, 0.964], ["O", 0.7006, 0.8907, 0.7181], ["O", 0.2393, 0.545, 0.7766], ["O", 0.7385, 0.2577, 0.8079], ["Zn", 0.4293, 0.652, 0.7983], ["Zn", 0.8281, 0.4559, 0.6408], ["Zn", 0.1079, 0.2115, 0.7356], ["Zn", 0.1762, 0.6722, 0.6382], ["O", 0.007, 0.008, 0.9644]]}, "structure_after_r2scan": {"lattice_angstrom": [[9.228, 5.328, 0.0], [-9.228, 5.328, 0.0], [0.0, 0.0, 47.047]], "sites_fractional": [["Si", 0.0009, 0.5015, 0.5826], ["Si", 0.17, 0.8364, 0.5825], ["Si", 0.0057, 0.0005, 0.5829], ["Si", 0.1696, 0.3328, 0.5816], ["Si", 0.3375, 0.6645, 0.5825], ["Si", 0.3346, 0.1658, 0.5826], ["Si", 0.5028, 0.5018, 0.5832], ["Si", 0.6703, 0.8312, 0.5838], ["Si", 0.501, 0.9999, 0.583], ["Si", 0.6664, 0.3322, 0.5824], ["Si", 0.8385, 0.6703, 0.5823], ["Si", 0.835, 0.1675, 0.5814], ["C", 0.1708, 0.6687, 0.5701], ["C", 0.3355, 0.0009, 0.5691], ["C", 0.1688, 0.1666, 0.5689], ["C", 0.3362, 0.4997, 0.5689], ["C", 0.5036, 0.8334, 0.5702], ["C", 0.4999, 0.3337, 0.5698], ["C", 0.6695, 0.6661, 0.5694], ["C", 0.8365, 0.9989, 0.5701], ["C", 0.6668, 0.1658, 0.569], ["C", 0.8344, 0.5007, 0.5694], ["C", 0.004, 0.8345, 0.5689], ["C", 0.0035, 0.3356, 0.5692], ["Si", 0.1675, 0.6672, 0.5293], ["Si", 0.3336, 0.0002, 0.529], ["Si", 0.1669, 0.1664, 0.5289], ["Si", 0.334, 0.4999, 0.5289], ["Si", 0.5009, 0.8334, 0.5295], ["Si", 0.4996, 0.3334, 0.5293], ["Si", 0.667, 0.6663, 0.5292], ["Si", 0.8338, 0.9992, 0.5294], ["Si", 0.6661, 0.1662, 0.5291], ["Si", 0.8333, 0.5, 0.5292], ["Si", 0.0007, 0.8336, 0.5289], ["Si", 0.0007, 0.334, 0.529], ["C", 0.1667, 0.5, 0.5157], ["C", 0.3333, 0.8333, 0.5157], ["C", 0.1667, 1.0, 0.5157], ["C", 0.3333, 0.3333, 0.5157], ["C", 0.5, 0.6667, 0.5157], ["C", 0.5, 0.1667, 0.5157], ["C", 0.6667, 0.5, 0.5157], ["C", 0.8333, 0.8333, 0.5157], ["C", 0.6667, 1.0, 0.5157], ["C", 0.8333, 0.3333, 0.5157], ["C", 0.0, 0.6667, 0.5157], ["C", 0.0, 0.1667, 0.5157], ["Si", 0.1667, 0.5, 0.4755], ["Si", 0.3333, 0.8333, 0.4755], ["Si", 0.1667, 1.0, 0.4755], ["Si", 0.3333, 0.3333, 0.4755], ["Si", 0.5, 0.6667, 0.4755], ["Si", 0.5, 0.1667, 0.4755], ["Si", 0.6667, 0.5, 0.4755], ["Si", 0.8333, 0.8333, 0.4755], ["Si", 0.6667, 1.0, 0.4755], ["Si", 0.8333, 0.3333, 0.4755], ["Si", 0.0, 0.6667, 0.4755], ["Si", 0.0, 0.1667, 0.4755], ["C", 0.1667, 0.6667, 0.462], ["C", 0.3333, 0.0, 0.462], ["C", 0.1667, 0.1667, 0.462], ["C", 0.3333, 0.5, 0.462], ["C", 0.5, 0.8333, 0.462], ["C", 0.5, 0.3333, 0.462], ["C", 0.6667, 0.6667, 0.462], ["C", 0.8333, 0.0, 0.462], ["C", 0.6667, 0.1667, 0.462], ["C", 0.8333, 0.5, 0.462], ["C", 0.0, 0.8333, 0.462], ["C", 0.0, 0.3333, 0.462], ["Si", 0.1667, 0.6667, 0.4219], ["Si", 0.3333, 0.0, 0.4219], ["Si", 0.1667, 0.1667, 0.4219], ["Si", 0.3333, 0.5, 0.4219], ["Si", 0.5, 0.8333, 0.4219], ["Si", 0.5, 0.3333, 0.4219], ["Si", 0.6667, 0.6667, 0.4219], ["Si", 0.8333, 0.0, 0.4219], ["Si", 0.6667, 0.1667, 0.4219], ["Si", 0.8333, 0.5, 0.4219], ["Si", 0.0, 0.8333, 0.4219], ["Si", 0.0, 0.3333, 0.4219], ["C", 1.0, 0.5, 0.4087], ["C", 0.1667, 0.8333, 0.4087], ["C", 0.0, 0.0, 0.4087], ["C", 0.1667, 0.3333, 0.4087], ["C", 0.3333, 0.6667, 0.4087], ["C", 0.3333, 0.1667, 0.4087], ["C", 0.5, 0.5, 0.4087], ["C", 0.6667, 0.8333, 0.4087], ["C", 0.5, 1.0, 0.4087], ["C", 0.6667, 0.3333, 0.4087], ["C", 0.8333, 0.6667, 0.4087], ["C", 0.8333, 0.1667, 0.4087], ["Si", 1.0, 0.5, 0.3684], ["Si", 0.1667, 0.8333, 0.3684], ["Si", 0.0, 0.0, 0.3684], ["Si", 0.1667, 0.3333, 0.3684], ["Si", 0.3333, 0.6667, 0.3684], ["Si", 0.3333, 0.1667, 0.3684], ["Si", 0.5, 0.5, 0.3684], ["Si", 0.6667, 0.8333, 0.3684], ["Si", 0.5, 1.0, 0.3684], ["Si", 0.6667, 0.3333, 0.3684], ["Si", 0.8333, 0.6667, 0.3684], ["Si", 0.8333, 0.1667, 0.3684], ["C", 0.1667, 0.6667, 0.355], ["C", 0.3333, 0.0, 0.355], ["C", 0.1667, 0.1667, 0.355], ["C", 0.3333, 0.5, 0.355], ["C", 0.5, 0.8333, 0.355], ["C", 0.5, 0.3333, 0.355], ["C", 0.6667, 0.6667, 0.355], ["C", 0.8333, 0.0, 0.355], ["C", 0.6667, 0.1667, 0.355], ["C", 0.8333, 0.5, 0.355], ["C", 0.0, 0.8333, 0.355], ["C", 0.0, 0.3333, 0.355], ["H", 0.1667, 0.6667, 0.3323], ["H", 0.3333, 0.0, 0.3323], ["H", 0.1667, 0.1667, 0.3323], ["H", 0.3333, 0.5, 0.3323], ["H", 0.5, 0.8333, 0.3323], ["H", 0.5, 0.3333, 0.3323], ["H", 0.6667, 0.6667, 0.3323], ["H", 0.8333, 0.0, 0.3323], ["H", 0.6667, 0.1667, 0.3323], ["H", 0.8333, 0.5, 0.3323], ["H", 0.0, 0.8333, 0.3323], ["H", 0.0, 0.3333, 0.3323], ["Si", 0.9995, 0.4993, 0.9991], ["Si", 0.1602, 0.8331, 0.9982], ["Si", 0.9983, 0.9988, 0.0001], ["Si", 0.161, 0.329, 0.9993], ["Si", 0.3261, 0.6671, 0.0007], ["Si", 0.332, 0.1662, 0.0], ["Si", 0.4995, 0.5021, 0.0009], ["Si", 0.6678, 0.8332, 0.002], ["Si", 0.4977, 0.9986, 0.9995], ["Si", 0.6633, 0.3333, 0.0002], ["Si", 0.8239, 0.6583, 0.9986], ["Si", 0.8285, 0.168, 1.0], ["C", 0.1625, 0.6684, 0.0131], ["C", 0.3306, 0.9976, 0.0122], ["C", 0.1647, 0.1655, 0.0134], ["C", 0.3285, 0.4993, 0.0121], ["C", 0.4972, 0.8319, 0.0134], ["C", 0.4979, 0.3339, 0.0138], ["C", 0.665, 0.6666, 0.0143], ["C", 0.8334, 0.0025, 0.0132], ["C", 0.6618, 0.1654, 0.013], ["C", 0.8324, 0.4975, 0.013], ["C", 0.9935, 0.8295, 0.0122], ["C", 0.9975, 0.3322, 0.013], ["Si", 0.1656, 0.6673, 0.0533], ["Si", 0.3328, 0.9993, 0.053], ["Si", 0.1662, 0.1665, 0.0534], ["Si", 0.3321, 0.4996, 0.0532], ["Si", 0.4991, 0.833, 0.0536], ["Si", 0.4998, 0.3334, 0.0536], ["Si", 0.6668, 0.6665, 0.0539], ["Si", 0.834, 0.0008, 0.0535], ["Si", 0.6656, 0.1665, 0.0534], ["Si", 0.8335, 0.4997, 0.0531], ["Si", 0.9986, 0.8321, 0.0529], ["Si", 0.9996, 0.333, 0.0532], ["C", 0.1667, 0.5, 0.0668], ["C", 0.3333, 0.8333, 0.0668], ["C", 0.1667, 1.0, 0.0668], ["C", 0.3333, 0.3333, 0.0668], ["C", 0.5, 0.6667, 0.0668], ["C", 0.5, 0.1667, 0.0668], ["C", 0.6667, 0.5, 0.0668], ["C", 0.8333, 0.8333, 0.0668], ["C", 0.6667, 1.0, 0.0668], ["C", 0.8333, 0.3333, 0.0668], ["C", 0.0, 0.6667, 0.0668], ["C", 0.0, 0.1667, 0.0668], ["Si", 0.1667, 0.5, 0.107], ["Si", 0.3333, 0.8333, 0.107], ["Si", 0.1667, 1.0, 0.107], ["Si", 0.3333, 0.3333, 0.107], ["Si", 0.5, 0.6667, 0.107], ["Si", 0.5, 0.1667, 0.107], ["Si", 0.6667, 0.5, 0.107], ["Si", 0.8333, 0.8333, 0.107], ["Si", 0.6667, 1.0, 0.107], ["Si", 0.8333, 0.3333, 0.107], ["Si", 0.0, 0.6667, 0.107], ["Si", 0.0, 0.1667, 0.107], ["C", 0.1667, 0.6667, 0.1204], ["C", 0.3333, 0.0, 0.1204], ["C", 0.1667, 0.1667, 0.1204], ["C", 0.3333, 0.5, 0.1204], ["C", 0.5, 0.8333, 0.1204], ["C", 0.5, 0.3333, 0.1204], ["C", 0.6667, 0.6667, 0.1204], ["C", 0.8333, 0.0, 0.1204], ["C", 0.6667, 0.1667, 0.1204], ["C", 0.8333, 0.5, 0.1204], ["C", 0.0, 0.8333, 0.1204], ["C", 0.0, 0.3333, 0.1204], ["Si", 0.1667, 0.6667, 0.1606], ["Si", 0.3333, 0.0, 0.1606], ["Si", 0.1667, 0.1667, 0.1606], ["Si", 0.3333, 0.5, 0.1606], ["Si", 0.5, 0.8333, 0.1606], ["Si", 0.5, 0.3333, 0.1606], ["Si", 0.6667, 0.6667, 0.1606], ["Si", 0.8333, 0.0, 0.1606], ["Si", 0.6667, 0.1667, 0.1606], ["Si", 0.8333, 0.5, 0.1606], ["Si", 0.0, 0.8333, 0.1606], ["Si", 0.0, 0.3333, 0.1606], ["C", 1.0, 0.5, 0.1738], ["C", 0.1667, 0.8333, 0.1738], ["C", 0.0, 0.0, 0.1738], ["C", 0.1667, 0.3333, 0.1738], ["C", 0.3333, 0.6667, 0.1738], ["C", 0.3333, 0.1667, 0.1738], ["C", 0.5, 0.5, 0.1738], ["C", 0.6667, 0.8333, 0.1738], ["C", 0.5, 1.0, 0.1738], ["C", 0.6667, 0.3333, 0.1738], ["C", 0.8333, 0.6667, 0.1738], ["C", 0.8333, 0.1667, 0.1738], ["Si", 1.0, 0.5, 0.2141], ["Si", 0.1667, 0.8333, 0.2141], ["Si", 0.0, 0.0, 0.2141], ["Si", 0.1667, 0.3333, 0.2141], ["Si", 0.3333, 0.6667, 0.2141], ["Si", 0.3333, 0.1667, 0.2141], ["Si", 0.5, 0.5, 0.2141], ["Si", 0.6667, 0.8333, 0.2141], ["Si", 0.5, 1.0, 0.2141], ["Si", 0.6667, 0.3333, 0.2141], ["Si", 0.8333, 0.6667, 0.2141], ["Si", 0.8333, 0.1667, 0.2141], ["C", 0.1667, 0.6667, 0.2275], ["C", 0.3333, 0.0, 0.2275], ["C", 0.1667, 0.1667, 0.2275], ["C", 0.3333, 0.5, 0.2275], ["C", 0.5, 0.8333, 0.2275], ["C", 0.5, 0.3333, 0.2275], ["C", 0.6667, 0.6667, 0.2275], ["C", 0.8333, 0.0, 0.2275], ["C", 0.6667, 0.1667, 0.2275], ["C", 0.8333, 0.5, 0.2275], ["C", 0.0, 0.8333, 0.2275], ["C", 0.0, 0.3333, 0.2275], ["H", 0.1667, 0.6667, 0.2502], ["H", 0.3333, 0.0, 0.2502], ["H", 0.1667, 0.1667, 0.2502], ["H", 0.3333, 0.5, 0.2502], ["H", 0.5, 0.8333, 0.2502], ["H", 0.5, 0.3333, 0.2502], ["H", 0.6667, 0.6667, 0.2502], ["H", 0.8333, 0.0, 0.2502], ["H", 0.6667, 0.1667, 0.2502], ["H", 0.8333, 0.5, 0.2502], ["H", 0.0, 0.8333, 0.2502], ["H", 0.0, 0.3333, 0.2502], ["O", 0.4543, 0.9344, 0.7612], ["O", 0.7504, 0.6572, 0.7162], ["O", 0.5334, 0.0393, 0.8393], ["O", 0.139, 0.3657, 0.7125], ["Zn", 0.8686, 0.9748, 0.6823], ["O", 0.3275, 0.3413, 0.6586], ["Al", 0.3586, 0.0157, 0.6416], ["Al", 0.0203, 0.8468, 0.6415], ["O", 0.0599, 0.6588, 0.9137], ["Al", 0.8655, 0.1984, 0.7913], ["Al", 0.0068, 0.7605, 0.7912], ["Zn", 0.2799, 0.5422, 0.7352], ["Al", 0.5756, 0.3364, 0.8911], ["O", 0.6583, 0.332, 0.6168], ["O", 0.8444, 0.1876, 0.8601], ["O", 0.1862, 0.3296, 0.6167], ["O", 0.2392, 0.557, 0.9146], ["O", 0.1654, 0.3093, 0.8668], ["O", 0.3247, 0.6893, 0.9648], ["O", 0.3361, 0.6462, 0.6178], ["O", 0.7909, 0.6291, 0.965], ["O", 0.6557, 0.3327, 0.9651], ["O", 0.1488, 0.8356, 0.9631], ["O", 0.6011, 0.6797, 0.7766], ["Al", 0.5017, 0.8236, 0.9523], ["O", 0.0361, 0.4919, 0.8527], ["O", 0.1957, 0.0408, 0.9153], ["Al", 0.948, 0.8458, 0.8459], ["Zn", 0.8667, 0.6096, 0.6894], ["Zn", 0.3346, 0.3793, 0.6978], ["Al", 0.6095, 0.693, 0.7027], ["Zn", 0.058, 0.5327, 0.7779], ["O", 0.0214, 0.1576, 0.6615], ["Al", 0.2793, 0.8332, 0.7456], ["O", 0.5625, 0.6833, 0.6668], ["O", 0.0242, 0.2845, 0.8131], ["O", 0.501, 0.5124, 0.6188], ["O", 0.6616, 0.8952, 0.8685], ["O", 0.3405, 0.4229, 0.8186], ["O", 0.7831, 0.7897, 0.8258], ["O", 0.0329, 0.0038, 0.6178], ["Zn", 0.622, 0.7128, 0.8499], ["Al", 0.4055, 0.6563, 0.897], ["Zn", 0.3301, 0.3443, 0.947], ["Zn", 0.6154, 0.9733, 0.736], ["O", 0.2348, 0.9128, 0.7157], ["Zn", 0.6346, 0.1395, 0.6782], ["O", 0.4623, 0.5698, 0.8712], ["O", 0.0628, 0.7241, 0.6691], ["O", 0.1706, 0.8455, 0.6186], ["O", 0.149, 0.2052, 0.7718], ["Al", 0.8975, 0.6576, 0.9045], ["Zn", 0.8136, 0.3495, 0.7297], ["Al", 0.3502, 0.3941, 0.8558], ["O", 0.1832, 0.0168, 0.6619], ["O", 0.6421, 0.3832, 0.752], ["O", 0.8227, 0.1736, 0.9651], ["O", 0.1328, 0.7432, 0.7688], ["Al", 0.1951, 0.039, 0.6999], ["Zn", 0.761, 0.8534, 0.9304], ["O", 0.5413, 0.7727, 0.9202], ["O", 0.4826, 0.162, 0.6649], ["O", 0.9074, 0.3328, 0.7643], ["O", 0.0195, 0.5052, 0.9649], ["Zn", 0.618, 0.5512, 0.7503], ["Al", 0.1509, 0.6095, 0.9403], ["Al", 0.7576, 0.8325, 0.7907], ["Al", 0.8371, 0.0331, 0.8777], ["Al", 0.8754, 0.1727, 0.6493], ["O", 0.7306, 0.5008, 0.9111], ["O", 0.4944, 0.7865, 0.8211], ["O", 0.0731, 0.8591, 0.8216], ["Al", 0.4989, 0.8763, 0.8537], ["O", 0.66, 0.8366, 0.9673], ["O", 0.4831, 0.9907, 0.6177], ["O", 0.901, 0.6906, 0.8674], ["O", 0.9053, 0.5663, 0.8008], ["O", 0.8355, 0.1737, 0.615], ["Al", 0.7006, 0.6815, 0.6423], ["O", 0.5059, 0.503, 0.9662], ["O", 0.3549, 0.8613, 0.6629], ["O", 0.8515, 0.6949, 0.6173], ["O", 0.0012, 0.5152, 0.6173], ["O", 0.571, 0.1783, 0.9089], ["O", 0.6926, 0.3561, 0.8595], ["Al", 0.6426, 0.4762, 0.9458], ["Al", 0.1919, 0.343, 0.7947], ["Al", 0.0493, 0.4257, 0.6874], ["O", 0.2814, 0.7106, 0.7199], ["O", 0.9624, 0.5043, 0.7087], ["O", 0.4607, 0.5472, 0.7216], ["Al", 0.3198, 0.4881, 0.6388], ["O", 0.4784, 0.3598, 0.9224], ["O", 0.5078, 0.9876, 0.9637], ["Zn", 0.5421, 0.8583, 0.645], ["O", 0.6676, 0.8139, 0.6186], ["Zn", 0.3934, 0.1322, 0.9289], ["O", 0.3279, 0.1669, 0.9657], ["O", 0.9118, 0.8112, 0.921], ["Zn", 0.1802, 0.1318, 0.8814], ["O", 0.9771, 0.001, 0.8649], ["O", 0.7614, 0.0058, 0.7849], ["O", 0.8833, 0.3223, 0.6671], ["O", 0.3238, 0.2053, 0.7156], ["O", 0.899, 0.8203, 0.7726], ["O", 0.2001, 0.5237, 0.6641], ["O", 0.3263, 0.1545, 0.6182], ["Zn", 0.747, 0.3881, 0.7853], ["Zn", 0.8747, 0.526, 0.8444], ["Zn", 0.6764, 0.1824, 0.9421], ["O", 0.8644, 0.815, 0.6629], ["Zn", 0.1505, 0.6284, 0.8805], ["O", 0.0258, 0.0139, 0.7132], ["Al", 0.6921, 0.2038, 0.8458], ["O", 0.3568, 0.7638, 0.8754], ["O", 0.7186, 0.0255, 0.6659], ["O", 0.4035, 0.276, 0.8696], ["Al", 0.2264, 0.7788, 0.6901], ["Zn", 0.4998, 0.2216, 0.7281], ["O", 0.7084, 0.5192, 0.6602], ["O", 0.6426, 0.1605, 0.7202], ["Zn", 0.8773, 0.8477, 0.7334], ["O", 0.8569, 0.0554, 0.9144], ["Al", 0.0735, 0.9188, 0.9407], ["Al", 0.1713, 0.17, 0.64], ["Zn", 0.979, 0.1642, 0.9452], ["Zn", 0.5447, 0.9678, 0.799], ["Zn", 0.5199, 0.3441, 0.6454], ["Al", 0.0251, 0.3238, 0.8504], ["O", 0.1555, 0.3193, 0.9637], ["O", 0.6986, 0.8728, 0.7182], ["O", 0.2349, 0.5138, 0.7764], ["O", 0.7377, 0.2343, 0.8087], ["Zn", 0.4253, 0.616, 0.7987], ["Zn", 0.8267, 0.4431, 0.6402], ["Zn", 0.1054, 0.1971, 0.7347], ["Zn", 0.1741, 0.6629, 0.6379], ["O", 0.0006, 0.0002, 0.9647]]}, "definitions": "The barrier for holes is the channel's valence edge less the insulator's, and that for electrons is the insulator's conduction edge less the channel's. By our own rule, the glass's valence edge passes over one filled level for every 20 anions, which in oxides usually puts it 0.2 to 0.7 eV under the highest, and with nitrogen can put it further. Its conduction edge passes over up to as many empty levels that are spread over fewer than ten atoms.", "run_times": ["r²SCAN and HSE06 on the channel's crystal (8 atoms): 8 s on 16 vCPUs (Intel Xeon).", "melt, quench and vibrations of the glass with PET-MAD, 6 runs (135 atoms): 1,698 to 4,208 s each on 4 vCPUs (AMD EPYC, Intel Xeon).", "r²SCAN relaxation of the glass in the DFT code, 6 runs (135 atoms): 118 to 865 s each on 16 vCPUs (AMD EPYC, Intel Xeon).", "levels of the glass in the DFT code, once with HSE06 and twice with dielectric-dependent PBE0, 6 runs (135 atoms): 339 to 530 s each on 16 vCPUs (AMD EPYC).", "melt and quench of the insulator on the channel with PET-MAD, 10 runs (306 atoms): 753 to 2,577 s each on 16 vCPUs (AMD EPYC, Intel Xeon).", "r²SCAN relaxation of the stack in the DFT code, 10 runs (402 atoms): 156 to 491 s each on 16 vCPUs (AMD EPYC, Intel Xeon)."]}